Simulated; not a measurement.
{"formula": "CsRbPtTe2", "space_group": "Imm2", "property": "phonon spectrum", "method": {"name": "harmonic phonons by finite displacements in r²SCAN+rVV10", "program": "Our DFT code for the forces and phonopy 4.13 for the interpolation, with our own scripts for the force constants and sums", "known_error": "In our tests of r²SCAN, 11 of 136 crystals with a measured structure had an imaginary mode, and in 7 crystals whose lowest mode was at 20i to 73i cm⁻¹, VASP's lay within 9 cm⁻¹ of it."}, "notes": ["The force constants are from frozen waves at 5 distinct wavevectors, on a superlattice that is at least 8 Å across.", "The LO–TO splitting is from Born charges and ε∞ found by perturbation theory in our DFT code with r²SCAN.", "The optical frequencies at Γ are without the shift of the longitudinal modes.", "The zone's boundary is listed only where a wave doubles the cell.", "The dispersion's lines are in the reciprocal axes of the conventional cell, and run from Γ up to the wave that doubles the primitive cell. A point with * is interpolated, which is least sure for the lowest branches, and can make a real mode imaginary. At ζ = 0 the longitudinal modes have their shift for that direction. On a superlattice under 10 Å across, a low mode with * can be off by half or more, as one was in our test of HfVGe.", "A negative frequency is an imaginary one.", "Wavevectors q are in the reciprocal axes of the conventional cell.", "The values leave out spin–orbit coupling.", "The remaining notes are on the crystal's structure and ground state.", "Without spin–orbit coupling, a narrow gap in r²SCAN+rVV10 of a compound of Sb, Te, Hg or Tl can be too wide as well as too narrow."], "caution": "Some of these results are doubtful; see the notes after them.", "values": {"has_imaginary_modes": true, "most_imaginary_frequency_cm-1": -7, "most_imaginary_at": "q = (0, 0, 1)", "highest_frequency_cm-1": 185, "optical_frequencies_at_gamma_cm-1": [38, 43, 52, 63, 72, 75, 89, 110, 133, 162, 174, 180], "highest_longitudinal_frequency_at_gamma_cm-1": 185, "frequencies_at_zone_boundary_cm-1": {"q = (0, 0, 1)": [-7, 33, 40, 51, 52, 53, 66, 73, 74, 95, 100, 133, 159, 174, 180], "q = (0, 1/2, 1/2)": [24, 30, 40, 42, 43, 49, 61, 76, 79, 85, 107, 134, 160, 175, 180], "q = (1/2, 0, 1/2)": [36, 38, 55, 64, 66, 72, 72, 75, 87, 93, 116, 133, 151, 167, 177], "q = (1/2, 1/2, 0)": [38, 47, 52, 59, 64, 69, 74, 78, 88, 90, 115, 135, 150, 164, 178]}, "dispersion_cm-1": {"(ζ, 0, 0)": {"ζ = 0": [0, 0, 0, 38, 44, 59, 63, 72, 75, 89, 110, 133, 162, 174, 185], "ζ = 1/4*": [12, 41, 48, 55, 59, 62, 67, 70, 88, 92, 102, 134, 148, 176, 182], "ζ = 1/2*": [34, 41, 48, 65, 69, 71, 75, 76, 86, 90, 116, 133, 151, 167, 177], "ζ = 3/4*": [38, 50, 52, 59, 60, 66, 73, 76, 80, 89, 92, 133, 147, 176, 181], "ζ = 1": [-7, 33, 40, 51, 52, 53, 66, 73, 74, 95, 100, 133, 159, 174, 180]}, "(0, ζ, 0)": {"ζ = 0": [0, 0, 0, 38, 43, 52, 72, 75, 76, 89, 110, 133, 162, 176, 180], "ζ = 1/4*": [14, 18, 23, 40, 42, 48, 69, 73, 81, 87, 109, 133, 161, 175, 180], "ζ = 1/2*": [29, 30, 36, 40, 43, 47, 66, 71, 81, 87, 106, 134, 160, 175, 180], "ζ = 3/4*": [17, 36, 41, 44, 49, 53, 67, 70, 78, 92, 102, 133, 159, 174, 180], "ζ = 1": [-7, 33, 40, 51, 52, 53, 66, 73, 74, 95, 100, 133, 159, 174, 180]}, "(0, 0, ζ)": {"ζ = 0": [0, 0, 0, 38, 43, 52, 63, 75, 84, 89, 120, 133, 162, 174, 180], "ζ = 1/4*": [-2, 12, 20, 41, 42, 52, 61, 75, 84, 88, 118, 133, 161, 174, 180], "ζ = 1/2*": [-4, 23, 37, 41, 48, 53, 59, 74, 84, 86, 114, 133, 160, 174, 180], "ζ = 3/4*": [-6, 30, 41, 48, 53, 53, 60, 74, 79, 90, 107, 133, 159, 174, 180], "ζ = 1": [-7, 33, 40, 51, 52, 53, 66, 73, 74, 95, 100, 133, 159, 174, 180]}}, "density_of_states": {"bin_width_cm-1": 10, "percent_of_modes": [0, 1, 3, 6, 11, 9, 12, 12, 8, 4, 4, 2, 0, 7, 4, 3, 1, 9, 3], "percent_imaginary": "<0.1"}, "mean_frequency_cm-1": null, "zero_point_energy_meV_per_atom": null, "vibrational_entropy_J_per_K_mol_atoms": null, "isochoric_heat_capacity_J_per_K_mol_atoms": null}, "structure": {"cell": {"a": 4.017, "b": 8.224, "c": 10.917}, "sites": [["Cs", "2a", 0, 0, 0], ["Rb", "2a", 0, 0, 0.4021], ["Pt", "2b", 0, 0.5, 0.1982], ["Te", "4d", 0, 0.2112, 0.698]], "relaxed_in": "r²SCAN+rVV10", "starting_structure": "a calculated one from the Open Quantum Materials Database"}, "ground_state": {"method": "r²SCAN+rVV10", "program": "our DFT code", "energy_above_hull_meV_per_atom": 7, "magnetic_order": "none"}, "notes_on_the_results": {"notes": ["There are imaginary modes at 1 of the 5 wavevectors that were calculated. The lowest calculated mode is 7i cm⁻¹ at the zone-boundary point q = (0, 0, 1). It has 40% of its kinetic energy on Te, 28% on Pt, 22% on Cs and 10% on Rb, and moves the atoms mostly along a. So the crystal would probably distort at 0 K, unless zero-point motion prevents it. Heat can make such a structure stable, which harmonic phonons can't show.", "The sums over the modes don't count as values, since they need every mode to be real. With every imaginary mode taken as a real one of the same size, the sums over the zone give a mean frequency of 90 cm⁻¹, a zero-point energy of 16.7 meV per atom, and at 298 K an entropy of 49.6 and a heat capacity of 24.5 J/(K·mol of atoms). The lowest gap in the spectrum runs from 120 to 132 cm⁻¹."]}, "run_times": {"this_property": ["Our DFT code, r²SCAN+rVV10 single point, 11 runs (5 atoms, 128 k-points): 13 to 27 s each on 4 vCPUs (Intel Xeon), summing to 3.5 min.", "Our DFT code, r²SCAN+rVV10 single point, 32 runs (10 atoms, 64 k-points): 6 to 23 s each on 16 vCPUs, summing to 6.7 min.", "Our DFT code, r²SCAN DFPT permittivity and Born charges with their ground state (5 atoms, 96 k-points, 500-point k-mesh for the density and further k-points of its own for the field's response): 1.9 min on 4 vCPUs (Intel Xeon).", "phonopy, phonon spectrum and thermal properties from given force constants (5 atoms): 1 s on 4 vCPUs (AMD EPYC).", "phonopy, phonon density of states from given force constants (5 atoms): 1 s on 4 vCPUs (AMD EPYC).", "phonopy, phonon dispersion from given force constants (5 atoms): 1 s on 4 vCPUs (AMD EPYC).", "Together these used 2.1 vCPU-hours."]}}